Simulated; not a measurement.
{"formula": "Li2HgPuCl8", "space_group": "P2/m", "property": "effective masses", "method": {"name": "r²SCAN+rVV10 without spin–orbit coupling or phonons, as the bare bands' conductivity masses, averaged over each edge's carriers at 300 K", "program": "The DFT code and BoltzTraP2 26.3.1", "known_error": "We have no test on magnets or on bands as narrow as its electrons', whose masses depend strongly on the functional, and whose real carriers often hop as small polarons."}, "notes": ["A carrier's mass is the harmonic mean over directions.", "The distance to the next band is the least at one k-point, among the states within 0.1 eV of the edge.", "A density-of-states mass is that of one band with both spins which would hold as many carriers.", "The moments are held in their order, which a real crystal may have lost at 300 K. Another order, even of nearly the same energy, can halve or double a heavy mass.", "Values are capped at 50 mₑ. A heavier mass is only rough, and the interpolation's noise can make it far too light.", "In reality an actinide's 5f bands are much changed by spin–orbit coupling and by correlation, which are left out, so the figures for any edge that is made of them are only a rough guide.", "Coordinates of k are in the reciprocal axes of the conventional cell.", "The remaining notes are on the crystal's structure and ground state.", "A partly filled 5f shell has several states in r²SCAN, and a calculation can end in one that is up to 0.1 eV per atom above the lowest, with another gap and another ranking of the magnetic orders.", "r²SCAN puts the filled 5f levels of plutonium too high and the empty ones too low, so the real gap may be much wider than r²SCAN's, as it was by 1.5 to 2 eV in our tests of three dioxides.", "r²SCAN+rVV10 can choose the wrong magnetic order, or give one to a crystal that really has none."], "caution": "Some of these results are doubtful; see the notes after them.", "values": {"electron_mass_mₑ": 13, "electron_masses_by_direction_mₑ": {"at 6° from [101]": 5.0, "at 5° from [10−1]": 37, "along b": "over 50"}, "electron_density_of_states_mass_mₑ": 9.0, "effective_density_of_conduction_states_at_300_K_per_cm3": 6.7e+20, "conduction_bottom_at": "zone-boundary point k = (0.5, 0, 0)", "distance_to_the_next_conduction_band_of_its_spin_eV": 0.2, "distance_to_the_conduction_bottom_of_the_other_spin_eV": 1.09, "hole_mass_mₑ": 2.8, "hole_masses_by_direction_mₑ": {"at 8° from [101]": 1.1, "at 7° from [10−1]": 8.4, "along b": "over 50"}, "hole_density_of_states_mass_mₑ": 3.6, "effective_density_of_valence_states_at_300_K_per_cm3": 1.7e+20, "valence_top_at": "Γ", "distance_to_the_next_valence_band_of_its_spin_eV": 0.16, "distance_to_the_valence_top_of_the_other_spin_eV": 0.22}, "structure": {"cell": {"a": 5.97, "b": 8.021, "c": 6.087, "beta": 93.73}, "sites": [["Li", "2i", 0, 0.2422, 0], ["Hg", "1g", 0.5, 0, 0.5], ["Pu", "1h", 0.5, 0.5, 0.5], ["Cl", "2m", 0.2315, 0, 0.1794], ["Cl", "2n", 0.2197, 0.5, 0.163], ["Cl", "4o", 0.2568, 0.2714, 0.6778]], "relaxed_in": "r²SCAN+rVV10", "starting_structure": "a calculated one from the Alexandria database"}, "ground_state": {"method": "r²SCAN+rVV10", "program": "dft", "energy_above_hull_meV_per_atom": 40, "magnetic_order": "ferromagnetic", "kind_of_order_is_decided_in_this_method": false}, "notes_on_the_results": {"notes": ["Electrons, whose edge lies at the zone-boundary point k = (0.5, 0, 0): 5.02 mₑ at 6° from [101], 37.3 at 5° from [10−1] and 950 along b, with a harmonic mean of 13.2. Their density-of-states mass, that of one band with both spins which would hold as many carriers as all their valleys do, is 8.97 mₑ. At the edge's own wavevector, the next band of its spin lies 0.39 eV higher. Among the states within 0.1 eV of the edge, that vertical distance falls to about 0.20 eV. The other spin's edge lies about 1.09 eV higher.", "Holes, whose edge lies at Γ: 1.06 mₑ at 8° from [101], 8.42 at 7° from [10−1] and 210 along b, with a harmonic mean of 2.82. Their density-of-states mass, that of one band with both spins which would hold as many carriers as all their valleys do, is 3.63 mₑ. At the edge's own wavevector, the next band of its spin lies 0.44 eV lower. Among the states within 0.1 eV of the edge, that vertical distance falls to about 0.16 eV. The other spin's edge lies about 0.22 eV lower.", "HSE06 puts the valence top near k = (0.37, 0.5, 0.27), so the holes' masses may differ from these.", "The gap of these bands, 1.07 eV, is well under HSE06's, 2.23, so their edges may be other states than the real ones, or have other shapes.", "The remaining notes are on the crystal's structure and ground state.", "The ground state's moments on plutonium are the spins alone, without the orbital moments that spin–orbit coupling brings. The real moments on plutonium, and their order, may be quite different, or they may vanish.", "The magnetic order is undecided, since the lowest states are too close to rank with confidence."]}, "run_times": {"this_property": ["r²SCAN+rVV10 single point with band energies, 5 runs (12 atoms, 144 k-points, spin-polarised): from 41 s (bands at 300 k-points) to 1.8 min (bands at 266 k-points) on 16 vCPUs, summing to 6.8 min.", "BoltzTraP2, band interpolation and Boltzmann transport (12 atoms, 8 bands, 591 irreducible k-points): 9 s on 4 vCPUs (AMD EPYC).", "Together these used 1.8 vCPU-hours."]}}